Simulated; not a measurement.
{"film": "amorphous In–Ga–Zn oxide (In:Ga:Zn = 1:1:2)", "defect": "one added H", "method": "Plane-wave PAW DFT in VASP 6.6.1, with the potentials In_d, Ga_d_GW, Zn, O and H, at 450 eV, in a periodic amorphous cell of about 72 metal atoms, made self-consistent at the one k-point (¼, ¼, ¼). Each run begins with a rough one in PBEsol, which in a charged cell gives a BRMIX warning, as it starts from neutral atoms. Every run is a single point at a structure that r²SCAN relaxed in our DFT code, in a cell that a learned potential had quenched. A defect's structure is a minimum from a search about one site. It needn't be the lowest there, nor its charge the stable one. The cell has one defect for about 100 O, and a uniform background cancels any charge. Its O are matched to the perfect film's by the least movement, which also names any vacant site, and a distance from the defect is from the nearest of that site and its H. r²SCAN and LAK are meta-GGAs, and HSE06 is a screened hybrid. A quadrupole coupling, as NMR sees it, is C_Q = eQV_zz/h, where V_zz is the largest principal value in size of the electric field gradient at the nucleus, with the atoms at rest and no spin. η is that tensor's asymmetry, from 0 to 1, and near 1 the sign of C_Q means little. Q is 2.85783 for ²H, −25.58 for ¹⁷O, 772 for ¹¹⁵In, 107 for ⁷¹Ga and 122 for ⁶⁷Zn, in mb (Pyykkö, Mol. Phys. 116, 1328, 2018), the last good to 8%. The cores are frozen, so their polarisation is left out. The atoms described are any H, any hydroxyl's O, the nearest metal to any H on metal and, where electrons are trapped, the nearby metal or pair of metals whose spheres gain most s electrons in r²SCAN. Beside an H, those must also match the metals that hold the electrons in our DFT code. If that leaves no O or no metal, the most changed one is added, which is that within 4 Å whose 1s level the defect moves most, up or down. In, Ga and Zn count as bonded to O within 2.65, 2.35 and 2.5 Å, and to H within 2.45, 2.2 and 2.25, and H to O within 1.3.", "film's_making": "The film is modelled by 8 cubic, periodic and stoichiometric cells of 162 atoms, with no surface and no hydrogen of their own. A learned potential cooled each from a melt, at 30 K/ps from 1,900 to 700 K, at no pressure. Most compositions were cooled more slowly, but those like this one then tend to crystallise. r²SCAN relaxed the cells to zero pressure, though a cube keeps a shear stress of about 1 GPa, and aged them: it put a vacancy (neutral, and +2) or a proton at each O, or a hydride beside each metal atom, relaxed, undid that and relaxed again, and kept any form that was over 0.04 eV lower with no O–O or metal–metal bond. A wider search can still find lower ones. A sputtered or ALD film isn't made so, and its structure may differ.", "known_errors": "Against PySCF's r²SCAN with all electrons in 11 small molecules, the gradients at In, Ga and Zn were on average 10 to 12% too small with the usual potentials, and 2 to 4% with semicore ones, which free the next s and p shells. With either they were about 4% too small at O, and 3% too large at H. In four cells of amorphous InGaZnO₄, semicore potentials raised In's by 10%, Ga's by 9% and Zn's by 4%. No value here is corrected for that. In five defects' cells with the usual potentials, a cutoff of 600 eV or four k-points moved an element's in r²SCAN by under 1% on average. No larger cell was tried, and no second code has repeated a film.", "lab_check": "Against seven measured couplings of Zn, Ga and O in crystalline oxides and hydroxides, r²SCAN's median miss was 20%, which misses our bar of 15%, LAK's 20% and HSE06's 18%. r²SCAN's were 20 to 26% too small at three Ga, 43% at the one Zn, and up to 17% too large at three O. With semicore potentials, which we tried afterwards, its median miss was 18%. We found none at In or H, or in a film.", "series": "Quadrupole couplings: added H atoms in amorphous In–Ga–Zn oxide (In:Ga:Zn = 1:1:2)", "cell": {"name": "cell 2, site 126", "atoms_with_no_defect": "In18 Ga18 Zn36 O90", "side_Å": 12.79, "film's_density_g/cm³": 5.67}, "charge": "+1", "hydrogen_is": "a hydroxyl", "atoms_within_4_Å_of_the_defect_or_described_below,_by_their_numbers_in_this_cell,_xyz_in_Å": "H 162: 0.00 0.00 0.00; O 138: 0.06 -0.74 0.62; Zn 58: 0.46 -2.18 -0.67; O 101: -1.47 1.72 0.95; O 126: -0.94 -1.50 -1.88; O 150: 0.97 2.38 -0.56; In 11: 1.44 -0.14 2.22; In 15: -2.08 -0.22 1.86; Ga 28: 0.16 2.62 1.09; O 77: 2.19 -1.83 -1.38; O 113: -0.53 -0.22 3.24; Zn 41: -2.64 1.87 -0.60; O 91: 1.07 1.90 2.49; O 145: 0.34 1.30 -3.11; Ga 35: 0.04 2.84 -2.07; O 116: 3.30 -0.25 1.40; Zn 43: 3.54 -0.76 -0.36; In 17: -1.51 0.30 -3.31; O 94: -3.06 0.34 -2.01; O 133: -3.54 -0.92 0.50; In 2: -2.96 -1.98 -1.26; O 129: 3.49 0.86 -1.50; Zn 56: 2.89 2.61 -0.69; In 0: 2.43 0.19 -3.12", "nuclei": [{"nucleus": "²H of atom 162", "is": "a hydroxyl's H", "neighbours_(and_how_many_O_each_metal_has)": "nearest O at 0.970 and 2.46 Å; its O has Zn at 1.98 Å (4 O), In at 2.19 Å (5 O), In at 2.53 Å (6 O)", "C_Q_MHz": {"r²SCAN": 0.29, "LAK": 0.291, "HSE06": 0.292}, "η": {"r²SCAN": 0.03, "LAK": 0.03, "HSE06": 0.03}}, {"nucleus": "¹⁷O of atom 138", "is": "a hydroxyl's O", "neighbours_(and_how_many_O_each_metal_has)": "Zn at 1.98 Å (4 O), In at 2.19 Å (5 O), In at 2.53 Å (6 O); H at 0.970 Å", "from_the_defect_Å": 0.97, "in_the_perfect_film": "Zn at 1.88 Å (4 O), In at 2.13 Å (5 O), In at 2.26 Å (6 O), In at 2.48 Å (6 O)", "moved_from_there_Å": 0.72, "in_the_perfect_film_in_r²SCAN": {"C_Q_MHz": 3.91, "η": 0.47}, "C_Q_MHz": {"r²SCAN": -6.31, "LAK": -6.67, "HSE06": -6.29}, "η": {"r²SCAN": 0.31, "LAK": 0.27, "HSE06": 0.33}}, {"nucleus": "⁶⁷Zn of atom 58", "is": "the most changed metal within 4 Å", "neighbours": "O at 1.90, 1.98, 1.98 and 1.99 Å; nearest metal In at 3.01 Å", "from_the_defect_Å": 2.33, "in_the_perfect_film": "O at 1.88, 1.89, 1.97 and 2.14 Å; nearest metal In at 3.04 Å", "moved_from_there_Å": 0.18, "in_the_perfect_film_in_r²SCAN": {"C_Q_MHz": 25.0, "η": 0.97}, "C_Q_MHz": {"r²SCAN": 12.6, "LAK": 13.0, "HSE06": 12.9}, "η": {"r²SCAN": 0.85, "LAK": 0.82, "HSE06": 0.85}}], "other_atoms_within_4_Å": {"columns": "the atom (and its neighbours), its distance from the defect in Å, C_Q in MHz in the perfect film in r²SCAN, the same here in r²SCAN, LAK and HSE06, and η here in r²SCAN", "rows": ["O 101 (InGaZn2) 2.46 -3.47 -3.64 -3.52 -3.74 0.66", "O 126 (In3Zn) 2.59 2.88 3.24 3.04 3.37 0.60", "O 150 (Ga2Zn) 2.63 5.38 4.85 4.45 5.04 0.55", "In 11 (5 O) 2.65 -150 229 227 241 0.78", "In 15 (6 O) 2.80 -216 297 295 312 0.73", "Ga 28 (4 O) 2.84 12.1 13.0 12.9 13.3 0.39", "O 77 (GaZn2, was InGaZn2) 3.17 2.50 2.47 2.30 2.59 0.48", "O 113 (In2Zn2) 3.29 2.21 2.60 2.46 2.66 0.78", "Zn 41 (4 O) 3.29 19.7 20.5 20.9 21.0 0.87", "O 91 (InGaZn) 3.31 4.06 3.80 3.60 3.95 0.74", "O 145 (In3Ga) 3.39 1.63 1.70 1.53 1.79 0.58", "Ga 35 (4 O) 3.52 15.6 16.5 16.6 17.4 0.32", "O 116 (In2Zn) 3.59 5.89 5.80 5.31 6.06 0.13", "Zn 43 (4 O) 3.64 -23.7 -22.7 -22.9 -23.7 0.92", "In 17 (5 O) 3.65 -219 -238 -235 -255 0.80", "O 94 (In2Zn2) 3.68 -2.19 -2.42 -2.16 -2.67 0.35", "O 133 (In2Zn2) 3.69 -1.71 -1.87 -1.78 1.96 0.98", "In 2 (6 O) 3.78 191 211 209 220 0.67", "O 129 (InZn3) 3.89 4.08 4.11 3.80 4.29 0.80", "Zn 56 (4 O) 3.95 21.1 20.7 21.1 21.2 0.59", "In 0 (5 O, was 6 O) 3.96 -288 -292 -292 -311 0.28"]}, "run_times": ["r²SCAN ground state, with core levels and field gradients, in VASP, 2 runs (162 to 163 atoms): 608 to 706 s each on 16 vCPUs (AMD EPYC).", "LAK ground state, with core levels and field gradients, in VASP (163 atoms): 941 s on 16 vCPUs (AMD EPYC).", "HSE06 ground state, with core levels and field gradients, in VASP (163 atoms): 3,494 s on 16 vCPUs (Intel Xeon)."]}